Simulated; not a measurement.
{"formula": "Sc5InSi2", "space_group": "I4/mcm", "property": "relaxed structure and formation energy", "method": {"name": "r²SCAN", "program": "dft", "known_error": "On alloys and other crystals with few anions or none in our tests, it missed measured formation enthalpies by 0.05 eV per atom and volumes by 1.5% on average. Its competing phases and elements may have used any of our builds. Put on one zero, their energies agreed within 0.13 meV per atom in nine of ten, but about one magnetic run in fifty ended in another state."}, "notes": ["A learned potential took the relaxation's first steps, and DFT finished it. No distortion of lower symmetry was looked for, except any that an order of spins or orbitals brings, so the crystal may be unstable against one.", "The hull is built from a list of measured and predicted phases of these elements, in the same method. Most of those were relaxed by a learned potential and then loosely by DFT, which in a few left the potential's cell as it was.", "In our tests the cohesive energies of 22 transition metals missed by 0.4 eV per atom on average, and a compound carries its elements' errors in proportion.", "The states at the Fermi level are averaged over about 0.1 eV.", "A label such as Sc1 counts that element's sites, in the structure's order.", "The formation energy is relative to hcp Sc (ferromagnetic in r²SCAN, unlike the real metal; the moments lower that metal by about 40 meV per Sc atom), tetragonal In and diamond Si.", "Our list of phases has no other structure of this formula, so none was compared."], "caution": "Some of these results are doubtful; see the notes after them.", "structure": {"cell": {"a": 7.207, "c": 12.987}, "sites": [["Sc", "4c", 0, 0, 0], ["Sc", "16l", 0.1648, 0.6648, 0.1387], ["In", "4a", 0, 0, 0.25], ["Si", "8h", 0.3684, 0.8684, 0]], "relaxed_in": "r²SCAN", "before_relaxation": {"source": "a calculated one from the Alexandria database", "space_group": "I4/mcm", "cell": {"a": 7.206, "c": 12.996}, "sites": [["Sc", "4c", 0, 0, 0], ["Sc", "16l", 0.1655, 0.6655, 0.1391], ["In", "4a", 0, 0, 0.25], ["Si", "8h", 0.3689, 0.8689, 0]]}}, "values": {"formation_energy_eV_per_atom": -0.683, "energy_above_hull_meV_per_atom": 22, "cohesive_energy_eV_per_atom": 4.67, "band_gap_eV": 0.0, "states_at_fermi_level_per_eV_per_atom": 0.68, "unenhanced_sommerfeld_coefficient_mJ_per_K2_per_mol_of_atoms": 1.6, "density_g_per_cm3": 3.9, "volume_Å3_per_atom": 21.08, "magnetic_order": "ferromagnetic", "kind_of_order_is_decided_in_this_method": false, "net_moment_μB_per_formula_unit": 0.84, "dimensions_of_bonding": 3, "is_polar": false, "nearest_neighbours_Å": {"Si–Si": 2.68, "Sc–Si": 2.75, "Sc–In": 3.06}, "neighbours": {"Sc1": "4 Si at 2.82 Å, 8 Sc at 3.24 Å and 2 In at 3.25 Å", "Sc2": "3 Si (1 at 2.75 and 2 at 2.80 Å), 2 In at 3.06 Å and 4 Sc (2 at 3.24, 1 at 3.36 and 1 at 3.37 Å)", "In": "10 Sc (8 at 3.06 and 2 at 3.25 Å)", "Si": "1 Si at 2.68 Å and 8 Sc (2 at 2.75, 4 at 2.80 and 2 at 2.82 Å)"}, "lowest_mixture_of_other_formulas": [{"formula": "Sc5Si3", "space_group": "P6_3/mcm", "share_of_atoms": 0.667, "formation_energy_eV_per_atom": -0.81, "structure_is_from": "the Materials Project"}, {"formula": "Sc2In", "space_group": "P6_3/mmc", "share_of_atoms": 0.25, "formation_energy_eV_per_atom": -0.477, "structure_is_from": "the Materials Project"}, {"formula": "ScIn", "space_group": "P4/mmm", "share_of_atoms": 0.083, "formation_energy_eV_per_atom": -0.556, "structure_is_from": "the Materials Project"}], "energy_above_that_mixture_meV_per_atom": 22}, "notes_on_the_results": {"notes": ["The magnetic order is undecided, since the lowest states are too close to rank with confidence. DFT often gives a metal weak moments that the real one lacks, so this one's may not be real."]}, "run_times": {"relaxation_and_ground_state": ["The learned potential PET-MAD, first guess at the structure, which DFT may not use (16 atoms): 12 s on 4 vCPUs (Intel Xeon).", "r²SCAN single point, 4 runs (16 atoms): from 12 s (147 k-points, light settings) to 27 s (245 k-points) on 4 vCPUs (AMD EPYC), summing to 88 s.", "r²SCAN single point, 8 runs (16 atoms, spin-polarised): from 10 s to 36 s (both of those: 147 k-points, light settings) on 16 vCPUs (AMD EPYC), summing to 2.8 min.", "r²SCAN relaxation, 3 runs (16 atoms): from 11 s (5×5×5 k-mesh, 4 steps) to 28 s (5×5×5 k-mesh, spin-polarised, 5 steps) on 16 vCPUs (AMD EPYC), summing to 53 s.", "r²SCAN single point with band energies (16 atoms, 245 k-points, bands at 70 k-points, spin-polarised): 32 s on 16 vCPUs (AMD EPYC).", "Together these used 74 vCPU-minutes."]}}